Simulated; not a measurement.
{"formula": "Rh6Ga2B", "space_group": "Fm-3m", "property": "optical response and colour of a metal", "method": {"name": "r²SCAN", "program": "dft", "known_error": "In our tests on 21 metals, its reflectance near 633 nm missed the measured one by 4 percentage points in the median, but by 19 to 28 in copper, TiN and AuAl₂, and in an earlier test by 38 in VN."}, "notes": ["The spectrum is that of independent particles, without local fields or spin–orbit coupling. The free electrons' damping isn't calculated, but taken as 0.1 eV. The transitions between bands are smeared by 0.1 eV, and their lifetimes, which would smooth peaks and dips, are left out.", "A reflectance is a flat surface's at normal incidence, and the colour is that of its mirror reflection in daylight. They and ε are means over polarisations. The film is free-standing and has that mean ε, and the sunlight is AM1.5G. The sphere is far smaller than the wavelength, and a value for a range is a mean over photon energy.", "The lowest plasmon is taken as the first energy at which ε₁ rises through zero with an ε₂ under 2, or under 5 if that zero is sharp. The strongest peak of energy loss can lie far higher. Over 8 eV ε₁ often grazes zero, so the plasmon can be many eV wide, and another zero could have counted. Its energy hasn't been tested against measurement."], "values": {"unscreened_plasma_energy_of_free_electrons_eV": 4.85, "lowest_plasmon_eV": 19.79, "interband_onset_eV": null, "reflectance_percent": {"450 nm": 60, "550 nm": 65, "633 nm": 63, "650 nm": 61}, "permittivity_at_633_nm": {"ε1": -0.55, "ε2": 35}, "interband_ε2": {"0.5 eV": 68, "0.75 eV": 51, "1 eV": 41, "1.25 eV": 27, "1.5 eV": 27, "2 eV": 36, "3 eV": 13, "5 eV": 6.4}, "plasmonic_quality_−ε1/ε2_at_633_nm": 0.02, "colour_CIELAB": {"L*": 84, "a*": -1, "b*": 4, "C*": 4}, "sunlight_absorbed_by_an_opaque_piece_percent": 36, "daylight_through_a_10_nm_film_percent": 15, "absorption_of_a_small_sphere_in_water_um2_per_um3": {"400 to 700 nm": 14, "700 to 1350 nm": 4.5}, "mean_interband_ε2_from_800_to_2500_nm": 41}, "structure": {"cell": {"a": 7.825}, "sites": [["Rh", "24e", 0.2579, 0, 0], ["Ga", "8c", 0.25, 0.25, 0.25], ["B", "4a", 0, 0, 0]], "relaxed_in": "r²SCAN", "starting_structure": "a calculated one from the Alexandria database"}, "ground_state": {"method": "r²SCAN", "program": "dft", "energy_above_hull_meV_per_atom": 49, "magnetic_order": "none"}, "notes_on_the_results": {"notes": ["The mean ε₁ first rises through zero at 1.47 eV, but with an ε₂ of 28 that is too damped to count as a plasmon. The lowest zero that is sharp, or has little loss, is the plasmon at 19.79 eV.", "Up to 8 eV, the mean ε₂ of the transitions between bands has local peaks of 35 at 2.0 eV and 8.6 at 5.9 eV. It is already over 1 at 0.3 eV, the lowest energy that is looked at, so no onset is given. A clear window, in which it stays under 1 just above the plasmon, is looked for only where the plasmon lies under 5 eV.", "The absorption of a small sphere of it in water has no strong, clear peak between 0.5 and 5 eV, but rises to 72 μm² per μm³ by 5 eV. The sphere's plasmon needs ε₁ near −3.5 and a small ε₂."]}, "run_times": {"this_property": ["r²SCAN single point with independent-particle optics (9 atoms, 8×8×8 k-mesh, 135 bands, k·p interpolation between the k-points): 52 s on 4 vCPUs (AMD EPYC)."]}}